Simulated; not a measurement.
{"formula": "In6MoO12", "space_group": "R-3", "property": "Seebeck coefficient against doping and temperature", "of": {"carriers": "holes"}, "method": {"name": "Boltzmann equation at a constant relaxation time, on HSE06's bands with spin–orbit coupling, as our own script fitted them to its levels and r²SCAN's", "program": "The DFT code and BoltzTraP2 26.3.1"}, "notes": ["BoltzTraP2 interpolated the bands from 110 k-points that symmetry leaves distinct, and misses further points near the edges by about 3 meV.", "Each mass is that of one parabolic band with as many holes and the same conductivity or Seebeck coefficient.", "The values without an axis are for grains of all orientations side by side.", "While one sign of carrier conducts, the coefficient depends on how the relaxation time changes with energy, and not on its length. The second set of values has scattering in proportion to the density of states, which in doped crystals missed measurements by more, nearly always falling short, and sometimes had the wrong sign.", "Doping only moves the Fermi level in the static crystal's bands, which is crude at 10²¹ per cm³. Phonon drag and polarons are left out, and whether the crystal can be so doped or so heated isn't calculated.", "The remaining notes are on the crystal's structure and ground state.", "The gap in r²SCAN is typically 20 to 30% too narrow, by our tests."], "caution": "Some of these results are doubtful; see the notes after them.", "structure": {"cell": {"a": 9.508, "c": 8.951}, "sites": [["In", "18f", 0.0336, 0.2497, 0.6445], ["Mo", "3a", 0, 0, 0], ["O", "18f", 0.0172, 0.1768, 0.8814], ["O", "18f", 0.0195, 0.2187, 0.3946]], "relaxed_in": "r²SCAN", "starting_structure": "a calculated one from the Alexandria database"}, "values": {"net_doping_per_cm3": [1e+18, 1e+19, 1e+20, 1e+21], "seebeck_coefficient_microvolt_per_K": {"300 K": [782, 584, 386, 194], "600 K": [864, 666, 468, 272], "900 K": [916, 718, 520, 323]}, "seebeck_coefficient_with_scattering_by_density_of_states_microvolt_per_K": {"300 K": [728, 530, 332, 136], "600 K": [820, 622, 424, 230], "900 K": [893, 695, 497, 303]}, "seebeck_coefficient_by_axis_microvolt_per_K": {"a": {"300 K": [781, 582, 385, 193], "600 K": [866, 668, 470, 274], "900 K": [917, 719, 520, 324]}, "c": {"300 K": [783, 585, 387, 195], "600 K": [862, 663, 465, 269], "900 K": [915, 716, 518, 322]}}, "conductivity_over_relaxation_time_1e18_per_ohm_m_s": {"300 K": [0.0037, 0.037, 0.36, 3.4], "600 K": [0.0024, 0.024, 0.24, 2.3], "900 K": [0.0019, 0.019, 0.19, 1.8]}, "conductivity_over_relaxation_time_by_axis_1e18_per_ohm_m_s": {"a": {"300 K": [0.0031, 0.031, 0.31, 2.8], "600 K": [0.002, 0.02, 0.2, 1.9], "900 K": [0.0016, 0.016, 0.16, 1.6]}, "c": {"300 K": [0.0048, 0.048, 0.47, 4.4], "600 K": [0.0031, 0.031, 0.3, 2.9], "900 K": [0.0024, 0.024, 0.24, 2.3]}}, "fermi_level_below_the_valence_band_top_eV": {"300 K": [-0.18, -0.12, -0.06, 0.01], "600 K": [-0.42, -0.3, -0.18, -0.06], "900 K": [-0.68, -0.5, -0.32, -0.14]}, "conductivity_mass_in_electron_masses": {"300 K": [7.7, 7.7, 7.8, 8.4], "600 K": [12, 12, 12, 13], "900 K": [15, 15, 15, 16]}, "seebeck_mass_in_electron_masses": {"300 K": [9.3, 9.3, 9.3, 9.1], "600 K": [8.8, 8.8, 8.8, 8.8], "900 K": [8.8, 8.8, 8.8, 8.8]}, "highest_power_factor_over_relaxation_time_1e10_W_per_m_K2_s": {"300 K": 13, "600 K": 17, "900 K": 19}, "doping_at_that_power_factor_per_cm3": {"300 K": 1e+21, "600 K": 1e+21, "900 K": 1e+21}, "seebeck_coefficient_at_that_power_factor_microvolt_per_K": {"300 K": 194, "600 K": 272, "900 K": 323}, "gap_of_these_bands_eV": 3.66}, "ground_state": {"method": "r²SCAN", "program": "dft", "energy_above_hull_meV_per_atom": 32, "magnetic_order": "none"}, "notes_on_the_results": {"notes": ["The holes are so heavy that they may hop rather than move in bands, which the calculation assumes.", "The bands are r²SCAN's, corrected by a fit to HSE06's own levels at 36 k-points. Near the edges the fit misses a point that is left out of it by about 5 meV, on average.", "The bands have a gap of 3.66 eV, against a gap of 2.71 eV in r²SCAN with spin–orbit coupling.", "Within 0.3 eV of their top, the valence bands have maxima at the zone-boundary point k = (0, 1, 0.5) (one valley), at Γ (one valley, 0.04 eV lower), at a point near k = (0.05, 0.58, 0.47) (one valley, 0.07 eV lower), at a point near k = (0, 1, 0.3) (2 valleys, 0.09 eV lower) and further off at other points. Here k is in the reciprocal axes of the conventional cell. Valleys with a barrier of under 15 meV between them count as one.", "The highest power factor is sought among the dopings of 10¹⁷ to 10²¹ per cm³ that give the coefficient the carriers' own sign, and leave the Fermi level within 0.5 eV of the gap. At 300, 600 and 900 K it is still rising at one of those limits."], "on_the_method": {"known_error": "In our only tests with gaps over 1 eV in r²SCAN, on three oxides and TiCoSb, whose gaps reach 2.2 eV, it fell short of all 14 measured coefficients, typically by a third."}}, "run_times": {"this_property": ["r²SCAN+SOC single point with band energies, 6 runs (19 atoms, 54 k-points): from 12 s (bands at 3 k-points) to 29 s (bands at 48 k-points) on 16 vCPUs (AMD EPYC), summing to 1.9 min.", "Gaussian-process model of a hybrid's correction to the bands, 3 runs: 1 s each on 4 vCPUs (AMD EPYC), summing to 3 s.", "HSE06+SOC single point with band energies, 4 runs (19 atoms, 3×3×3 k-mesh, light settings): from 88 s (bands at 9 k-points) to 95 s (bands at 6 k-points) on 32 vCPUs (AMD EPYC), summing to 6.0 min.", "BoltzTraP2, band interpolation and Boltzmann transport (19 atoms, 18 bands, 110 irreducible k-points): 5 s on 4 vCPUs (AMD EPYC).", "BoltzTraP2, band interpolation and search for valleys (19 atoms, 18 bands, 110 irreducible k-points): 2 s on 4 vCPUs (AMD EPYC).", "Together these used 3.7 vCPU-hours."]}}